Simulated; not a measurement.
{"material": "amorphous Ge₄₀As₁₃S₂₄Se₂₃", "family": "selector and phase-change alloys", "design": {"base": "Ge", "second": "S", "second_percent": 24, "third": "As", "third_percent": 13, "fourth": "Se", "fourth_percent": 23}, "nominal_atomic_percent": {"As": 13.0, "Ge": 40.0, "S": 24.0, "Se": 23.0}, "method": "One cell of this glass, which learned potentials quenched from the melt and DFT then relaxed. One cell's values scatter about the glass's. The melts were cooled under a load, which was chosen to bring six trial glasses near their measured densities. So fast a quench leaves more disorder than a real glass has, and the composition may really crystallise or unmix. VASP then calculated the cells in r²SCAN+rVV10 at one k-point, without spin. A cell counts as relaxed if no force is over 0.15 eV/Å. A learned potential proposes how the ions follow a strain or a field, and directions in which it slides are pinned. That can leave one cell's modulus a fifth too high. The moduli are Voigt's averages, an upper bound. Neighbours are counted within 0.4 Å of the sum of their covalent radii but not across four-membered rings, and their means are over the atoms. The mean bond length averages each kind of bond's median. The formation energy is from the elements' crystals and molecules, whose runs had their own cutoff and k-meshes, with no correction. The electrons' responses are plain r²SCAN's. The spectrum is of independent electrons on a finer mesh, with the empty bands raised by HSE06's shift. Tauc's line is fitted where α is 100,000 to 400,000 per cm. The index is at 1550 nm, from that spectrum alone. The index leaves out the defects' absorption, below the Tauc gap or under 0.25 eV in r²SCAN. A nearly gapless cell's index can be a fifth from the others'.", "check_against_measurements": {"summary": "Against measurements on chalcogenide films and glasses, this method's mean error, and its root-mean-square error in a change, were: density 3% low and 4% (32 cases, and 1 with no value); Young's modulus 14% low and 20% (32 cases); index 7% high and 11% (18 cases); dielectric constant κ 4% high and 24% (8 cases, and 2 with no value); Tauc gap 22% low and 29% (27 cases). Over amorphous materials of all sorts, they were 1% high and 2% for 50 bond lengths, and 1% high and 13% for 53 coordination numbers. Between like materials the Tauc gap did no better than predicting no change. There were too few cases to judge dielectric constant κ. No formation energy or thermal conductivity was compared.", "properties": {"density": {"bar": "met", "least_change_taken_as_resolved": "10%"}, "Young's modulus": {"bar": "missed, with an error in a change of 20%, against a bar of 13% and 44% for predicting no change", "least_change_taken_as_resolved": "22%"}, "refractive index": {"bar": "missed, with an error in a change of 11%, against a bar of 3.5% and 22% for predicting no change", "least_change_taken_as_resolved": "13%"}, "mean bond length": {"bar": "missed, with an error in a change of 2.7% among films, against a bar of 2% and 22% for predicting no change", "least_change_taken_as_resolved": "4%"}, "mean coordination number": {"bar": "missed, with an error in a change of 13% (15% among films), against a bar of 10% and 69% for predicting no change", "least_change_taken_as_resolved": "17%"}}, "failed": {"Tauc gap, between like materials": "an error in a change of 29%, against a bar of 9% and 24% for predicting no change"}}, "atoms_in_the_cell": {"As": 14, "Ge": 40, "S": 24, "Se": 23}, "density_g_per_cm3": 4.138, "youngs_modulus_gpa": 29.119, "mean_coordination": 2.911, "mean_bond_length_angstrom": 2.388, "formation_energy_ev_per_atom": -0.127, "static_dielectric_constant": 14.23, "refractive_index": 3.079, "tauc_gap_ev": 1.095, "bulk_modulus_gpa": 22.02, "shear_modulus_gpa": 11.378, "electronic_dielectric_constant": 9.41, "hse06_gap_between_levels_at_gamma_ev": 0.848, "failures": [], "structure_from_the_learned_potential": {"cubic_cell_side_angstrom": 13.802, "positions_angstrom": {"As": [[3.383, 10.104, 11.716], [3.045, 10.632, 5.508], [1.36, 6.186, 11.973], [11.749, 13.006, 5.313], [5.182, 11.446, 10.711], [12.974, 6.178, 6.656], [10.716, 3.342, 1.147], [13.619, 10.546, 7.335], [1.343, 11.829, 4.212], [4.929, 7.643, 5.471], [10.636, 0.897, 1.813], [0.26, 12.72, 6.226], [11.899, 1.31, 3.919], [5.925, 12.269, 12.903]], "Ge": [[10.506, 8.81, 2.317], [10.23, 2.552, 5.236], [5.174, 5.585, 4.15], [8.307, 1.106, 2.804], [2.146, 11.618, 10.378], [0.152, 2.948, 3.437], [12.948, 8.234, 0.166], [0.687, 4.217, 7.037], [2.181, 10.536, 8.047], [8.992, 10.366, 10.989], [4.596, 0.375, 12.122], [12.341, 3.817, 13.084], [10.983, 0.28, 7.449], [8.437, 9.417, 3.65], [8.27, 1.127, 12.266], [4.697, 5.75, 1.089], [2.176, 7.597, 2.309], [13.527, 10.24, 3.168], [3.772, 1.119, 2.231], [11.456, 5.331, 2.843], [4.7, 12.481, 5.503], [11.639, 0.731, 11.183], [3.918, 9.045, 3.713], [7.753, 7.831, 13.262], [6.959, 6.172, 9.572], [13.541, 5.393, 10.27], [8.927, 12.434, 12.448], [1.544, 0.021, 0.321], [6.529, 11.91, 3.881], [2.842, 7.207, 6.636], [8.422, 8.521, 7.219], [3.65, 0.879, 7.383], [4.22, 10.867, 0.32], [12.697, 11.655, 9.299], [8.442, 3.148, 0.133], [11.301, 10.44, 0.577], [7.559, 5.241, 12.931], [10.301, 11.084, 9.056], [4.846, 3.731, 7.386], [6.794, 9.778, 10.164]], "S": [[5.059, 5.758, 8.566], [12.316, 11.819, 2.184], [6.683, 13.445, 2.244], [7.317, 2.952, 2.046], [12.097, 8.645, 3.939], [6.427, 6.313, 2.392], [5.334, 4.668, 13.075], [2.831, 4.898, 6.498], [3.213, 12.588, 1.593], [11.239, 12.713, 12.315], [8.819, 6.794, 8.543], [3.638, 0.54, 5.012], [10.692, 2.49, 7.415], [0.031, 11.541, 11.189], [9.949, 6.725, 1.705], [3.521, 7.504, 0.413], [8.488, 11.37, 4.798], [0.923, 9.465, 1.355], [12.952, 6.96, 8.762], [9.842, 1.922, 10.793], [5.292, 13.027, 7.557], [1.32, 1.109, 2.493], [12.676, 0.188, 9.071], [9.277, 12.992, 8.405]], "Se": [[6.115, 9.867, 2.608], [6.3, 1.523, 10.919], [0.691, 2.247, 5.77], [9.832, 8.418, 12.008], [13.442, 1.876, 12.213], [8.211, 7.551, 5.093], [0.547, 3.4, 9.224], [3.297, 1.845, 13.514], [11.423, 5.099, 11.346], [3.455, 4.578, 2.772], [2.81, 8.311, 8.761], [0.794, 7.539, 5.494], [9.075, 11.492, 0.798], [0.416, 5.079, 0.136], [7.995, 4.46, 10.718], [8.345, 1.098, 5.158], [6.079, 7.747, 11.217], [6.496, 9.726, 7.812], [9.804, 4.735, 4.621], [6.259, 3.941, 5.415], [2.795, 0.131, 10.487], [10.526, 9.616, 7.201], [0.334, 8.35, 11.842]]}}, "structure_relaxed_by_dft": {"cubic_cell_side_angstrom": 13.793, "positions_angstrom": {"As": [[3.341, 10.013, 12.015], [3.058, 10.516, 5.38], [1.35, 6.155, 11.891], [11.735, 12.944, 5.344], [5.01, 11.392, 10.754], [12.996, 6.173, 6.63], [10.721, 3.33, 1.101], [13.759, 10.557, 7.437], [1.378, 11.92, 4.223], [4.912, 7.687, 5.365], [10.68, 0.897, 1.803], [0.261, 12.718, 6.287], [11.935, 1.268, 3.938], [5.868, 12.245, 12.896]], "Ge": [[10.492, 8.898, 2.407], [10.257, 2.53, 5.201], [5.158, 5.568, 4.164], [8.32, 1.084, 2.777], [2.041, 11.43, 10.593], [0.115, 2.959, 3.398], [12.927, 8.241, 0.157], [0.74, 4.255, 7.035], [2.417, 10.728, 8.136], [8.908, 10.403, 10.973], [4.559, 0.373, 12.144], [12.338, 3.793, 13.031], [10.981, 0.274, 7.475], [8.402, 9.362, 3.683], [8.228, 1.138, 12.181], [4.678, 5.701, 1.076], [2.08, 7.507, 2.257], [13.594, 10.325, 3.119], [3.783, 1.189, 2.268], [11.441, 5.346, 2.728], [4.712, 12.372, 5.392], [11.595, 0.734, 11.158], [3.831, 8.994, 3.54], [7.759, 7.806, 13.313], [7.003, 6.227, 9.568], [13.468, 5.379, 10.243], [8.841, 12.47, 12.449], [1.537, 0.08, 0.271], [6.508, 11.84, 3.747], [2.892, 7.296, 6.67], [8.458, 8.572, 7.245], [3.783, 0.775, 7.364], [4.233, 10.891, 0.493], [12.718, 11.619, 9.366], [8.458, 3.115, 0.086], [11.311, 10.414, 0.595], [7.582, 5.224, 12.902], [10.322, 11.099, 9.09], [4.882, 3.75, 7.448], [6.695, 9.788, 10.183]], "S": [[5.158, 5.867, 8.451], [12.442, 11.885, 2.031], [6.69, 13.44, 2.159], [7.322, 2.919, 2.0], [12.13, 8.801, 3.98], [6.412, 6.255, 2.385], [5.356, 4.655, 13.03], [2.878, 4.961, 6.567], [3.144, 12.635, 1.636], [11.159, 12.768, 12.361], [8.906, 6.914, 8.653], [3.457, 0.39, 5.068], [10.658, 2.481, 7.403], [13.693, 11.485, 11.349], [9.918, 6.811, 1.698], [3.469, 7.402, 0.357], [8.427, 11.344, 4.782], [0.934, 9.47, 1.298], [12.9, 6.962, 8.735], [9.823, 1.956, 10.726], [5.551, 13.061, 7.341], [1.336, 1.172, 2.469], [12.675, 0.175, 9.1], [9.268, 12.995, 8.443]], "Se": [[6.161, 9.747, 2.527], [6.244, 1.44, 10.814], [0.711, 2.3, 5.732], [9.785, 8.492, 12.052], [13.43, 1.872, 12.152], [8.316, 7.501, 5.164], [0.49, 3.391, 9.2], [3.354, 1.906, 13.556], [11.355, 5.083, 11.329], [3.418, 4.558, 2.787], [2.768, 8.339, 8.79], [0.833, 7.55, 5.494], [9.073, 11.459, 0.792], [0.469, 4.997, 0.068], [7.963, 4.437, 10.669], [8.357, 1.073, 5.134], [6.055, 7.728, 11.247], [6.458, 9.693, 7.828], [9.854, 4.706, 4.565], [6.198, 3.851, 5.362], [2.615, 0.017, 10.742], [10.554, 9.689, 7.177], [0.292, 8.315, 11.797]]}}, "run_times": ["melt and quench on a learned NEP in LAMMPS, and an anneal on PET-MAD-S 1.6, 6 runs (95 to 101 atoms): 1,021 to 1,389 s each on 4 vCPUs (AMD EPYC).", "r²SCAN+rVV10 relaxation in VASP, 6 runs (95 to 101 atoms): 369 to 1,253 s each on 16 vCPUs (AMD EPYC, Intel Xeon).", "r²SCAN response to a field in VASP, 4 runs (95 to 101 atoms): 1,661 to 2,906 s each on 16 vCPUs (AMD EPYC).", "r²SCAN+rVV10 force constants in VASP, 4 runs (95 to 101 atoms): 518 to 826 s each on 16 vCPUs (AMD EPYC).", "r²SCAN+rVV10 elastic constants in VASP, 6 runs (95 to 101 atoms): 789 to 1,938 s each on 16 vCPUs (AMD EPYC).", "HSE06 levels in VASP, 4 runs (95 to 101 atoms): 177 to 465 s each on 16 vCPUs (AMD EPYC).", "r²SCAN optical spectrum in VASP, 4 runs (95 to 101 atoms): 468 to 664 s each on 16 vCPUs (AMD EPYC)."]}